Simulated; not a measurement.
{"formula": "Y3MgAu2", "space_group": "P4/mmm", "property": "orbital make-up of the electronic states", "method": {"name": "r²SCAN, with Löwdin's projections of the states", "program": "our DFT code", "known_error": "In our tests on 61 crystals, our DFT code and VASP agreed within 0.05 eV on a centre and 1 point on a share nine times in ten, but another choice of orbitals often changes a share by 10 to 60% of itself, and typically moves a centre by 0.1 eV, or by 0.3 for an early metal's d and 0.7 for a metal's p."}, "notes": ["Our DFT code projects the states on free atoms' orbitals, made orthogonal by Löwdin's method, and our own script averages over energy, so counts and shares are approximate.", "A shell's centre is the mean energy of the middle 80% of its filled states, over all its element's atoms, and its marks are the means around their 10% and 90% points. Its count includes its share of the bonds, so a formally empty shell has one too.", "Energies are from the Fermi level, and states are counted down to −12 eV, or −17 for Y 4d. A shell may have gaps between its marks, so its centre is a mean and needn't be a level. Weight in a distant band can pull a mark far out, and the centre too.", "Densities of states are of both spins, and are converged to about 5%, except beside narrow peaks and in dips. Those at the Fermi level are averaged over about 0.1 eV, so beside a steep edge they take in its tail.", "The rest of the states lies in shells that aren't named, such as most elements' outer s, or in no orbital, as between the atoms. Most metals' empty p shells aren't projected on, so their neighbours' counts and shares take in part of that weight.", "The d shell of Y is wide enough to take in part of the neighbours' states, so its weight in the filled states and at the Fermi level can be too high.", "These states are calculated without spin–orbit coupling, which would split Au 5d."], "values": {"filled_shells": {"Y 4d": {"electrons_per_atom": 2.2, "centre_eV": -2.06, "lower_mark_eV": -5.3, "upper_mark_eV": -0.3}, "Au 5d": {"electrons_per_atom": 9.6, "centre_eV": -5.05, "lower_mark_eV": -5.5, "upper_mark_eV": -4.3}}, "states_at_the_fermi_level_per_eV_per_atom": 0.67, "mean_states_per_eV_per_atom_in_ranges_from_the_fermi_level": {"−1.5 to 0 eV": 0.64, "−0.3 to 0 eV": 0.65, "0 to 0.3 eV": 0.69, "0 to 1.5 eV": 0.89}, "shares_at_the_fermi_level_percent": {"Y 4d": 66, "Au 5d": 4, "the rest": 30}, "states_at_the_fermi_level_per_eV_per_atom_of_its_element": {"Y 4d": 0.88, "Au 5d": 0.083}}, "structure": {"cell": {"a": 3.624, "c": 11.254}, "sites": [["Y", "1a", 0, 0, 0], ["Y", "2g", 0, 0, 0.3116], ["Mg", "1d", 0.5, 0.5, 0.5], ["Au", "2h", 0.5, 0.5, 0.1663]], "relaxed_in": "r²SCAN", "starting_structure": "a calculated one from the Alexandria database"}, "ground_state": {"method": "r²SCAN", "program": "our DFT code", "energy_above_hull_meV_per_atom": 74, "magnetic_order": "none"}, "notes_on_the_results": {"notes": ["Within 1.5 eV of the Fermi level the density of states, per eV and atom and averaged over about 0.1 eV, is highest (1.29) at the upper end of that range. Within 1.5 eV of the Fermi level it is lowest (0.46) at the lower end of that range."]}, "run_times": {"this_property": ["Our DFT code, r²SCAN single point with density of states (6 atoms, 400 k-points, 1,944-point k-mesh for the density of states): 37 s on 4 vCPUs (AMD EPYC)."]}}